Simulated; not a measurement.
{"formula": "C8H15N3O3S", "space_group": "P-1", "property": "effective masses", "method": {"name": "r²SCAN+rVV10 without spin–orbit coupling or phonons, as the bare bands' conductivity masses, averaged over each edge's carriers at 300 K", "program": "The DFT code and BoltzTraP2 26.3.1"}, "notes": ["A carrier's mass is the harmonic mean over directions.", "The distance to the next band is the least at one k-point, among the states within 0.1 eV of the edge.", "A density-of-states mass gives the effective density of states at 300 K, and can lie under the conductivity mass where a band isn't parabolic.", "Values are capped at 50 mₑ. A heavier mass is only rough, and the interpolation's noise can make it far too light.", "Coordinates of k are in the reciprocal axes of the conventional cell.", "The remaining notes are on the crystal's structure and ground state.", "In a crystal of molecules, the gap in r²SCAN+rVV10 was typically 35 to 45% narrower than by G₀W₀ in our tests."], "caution": "Some of these results are doubtful; see the notes after them.", "structure": {"cell": {"a": 7.373, "b": 8.686, "c": 8.971, "alpha": 72.6, "beta": 85.48, "gamma": 76.1}, "sites": [["C", "2i", 0.0064, 0.0398, 0.2578], ["C", "2i", 0.0067, 0.821, 0.6734], ["C", "2i", 0.1096, 0.7967, 0.154], ["C", "2i", 0.1356, 0.0061, 0.7909], ["C", "2i", 0.1442, 0.3474, 0.4392], ["C", "2i", 0.1788, 0.2079, 0.363], ["C", "2i", 0.3207, 0.3844, 0.4835], ["C", "2i", 0.3384, 0.931, 0.7866], ["H", "2i", 0.09, 0.8431, 0.5653], ["H", "2i", 0.0612, 0.4588, 0.3587], ["H", "2i", 0.085, 0.7066, 0.7537], ["H", "2i", 0.0559, 0.3161, 0.5428], ["H", "2i", 0.1213, 0.6123, 0.0548], ["H", "2i", 0.1703, 0.1916, 0.8861], ["H", "2i", 0.2605, 0.2395, 0.255], ["H", "2i", 0.262, 0.0941, 0.4411], ["H", "2i", 0.336, 0.6224, 0.1165], ["H", "2i", 0.2875, 0.488, 0.5341], ["H", "2i", 0.3606, 0.8116, 0.7636], ["H", "2i", 0.4048, 0.9121, 0.8973], ["H", "2i", 0.409, 0.0119, 0.6955], ["H", "2i", 0.4108, 0.4169, 0.3819], ["H", "2i", 0.4019, 0.2781, 0.5703], ["O", "2i", 0.1579, 0.4316, 0.9367], ["O", "2i", 0.3943, 0.2479, 0.8899], ["O", "2i", 0.4214, 0.4996, 0.8571], ["N", "2i", 0.0752, 0.1414, 0.8492], ["N", "2i", 0.195, 0.6693, 0.104], ["N", "2i", 0.3249, 0.3939, 0.8944], ["S", "2i", 0.2209, 0.9102, 0.2302]], "relaxed_in": "r²SCAN+rVV10", "starting_structure": "a measured one from the Crystallography Open Database"}, "values": {"electron_mass_mₑ": 8.8, "electron_masses_by_direction_mₑ": {"at 4° from the normal to the bc plane": 4.6, "at 4° from b": 10, "at 4° from the normal to the ab plane": 35}, "electron_density_of_states_mass_mₑ": 8.2, "effective_density_of_conduction_states_at_300_K_per_cm3": 5.9e+20, "conduction_bottom_at": "zone-boundary point k = (0.5, 0, 0)", "distance_to_the_next_conduction_band_eV": 0.12, "hole_mass_mₑ": 28, "hole_masses_by_direction_mₑ": {"at 8° from c": 16, "at 15° from the normal to the bc plane": 36, "at 27° from [11−1]": "over 50"}, "hole_density_of_states_mass_mₑ": 13, "effective_density_of_valence_states_at_300_K_per_cm3": 1.2e+21, "valence_top_at": "zone-boundary point k = (0.5, 0, 0.5)", "distance_to_the_next_valence_band_eV": 0.0}, "ground_state": {"method": "r²SCAN+rVV10", "program": "dft", "energy_above_hull_meV_per_atom": 269, "magnetic_order": "none"}, "notes_on_the_results": {"notes": ["Holes, whose edge lies at the zone-boundary point k = (0.5, 0, 0.5): 16.0 mₑ at 8° from c, 36.2 at 15° from the normal to the bc plane and 63 at 27° from [11−1], with a harmonic mean of 28.3. Their density-of-states mass, with all bands and valleys, is 13.1 mₑ. At the edge's own wavevector, the next band lies 0.13 eV lower. Among the states within 0.1 eV of the edge, that vertical distance falls to zero.", "A check of the slopes at some points suggests that the interpolation makes the holes about 13% too heavy.", "The remaining notes are on the crystal's structure and ground state.", "Its volume ends 8% smaller than in the measured structure from which it began. The calculation leaves out thermal and zero-point expansion."], "on_the_method": {"known_error": "We have no test on crystals of molecules or on bands as narrow as its electrons' and holes', whose masses depend strongly on the functional, and whose real carriers often hop as small polarons."}}, "run_times": {"this_property": ["r²SCAN+rVV10 single point with band energies, 6 runs (60 atoms, 18 k-points): from 7 s (bands at 1 k-point) to 93 s (bands at 320 k-points) on 16 vCPUs, summing to 2.9 min.", "BoltzTraP2, band interpolation and Boltzmann transport (60 atoms, 4 bands, 349 irreducible k-points): 4 s on 4 vCPUs (AMD EPYC).", "Together these used 47 vCPU-minutes."]}}